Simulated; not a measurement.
{"formula": "Sr2Si", "space_group": "Fm-3m", "property": "surface energy and band edges", "of": {"face": "(1 1 1)", "termination": "Sr, with Si at 1.10 Å beneath it as cut"}, "method": {"name": "r²SCAN on a slab, with HSE06 for the band edges that are marked so", "program": "dft", "known_error": "In our tests on ten faces, ionisation energies were on average 0.4 eV off in HSE06 and 0.8 in r²SCAN, and up to 1.1 and 1.7 too low (MgO), and seven faces' affinities 0.3 and 0.4 eV off on average, and up to 0.9 and 1.2; the surface energy is untested."}, "notes": ["The cut breaks 7.9 Sr–Si (3.30 Å) bonds per nm², besides 11.9 Sr–Sr (3.81 Å) contacts, for the two new faces together.", "The slab is bare and stoichiometric. A learned potential (PET-OMat) chose its cut and starting positions, from which r²SCAN relaxed it, with its middle held. A reconstruction may have been missed."], "structure": {"cell": {"a": 7.629}, "sites": [["Sr", "8c", 0.25, 0.25, 0.25], ["Si", "4a", 0, 0, 0]], "relaxed_in": "r²SCAN", "starting_structure": "a calculated one from the Alexandria database", "slab": {"atoms": 18, "thickness_A": 26.4, "surface_cell": {"a": 5.39, "b": 5.39, "gamma": 120.0}}}, "values": {"surface_energy_J_per_m2": 0.45, "ionisation_energy_eV": 2.41, "electron_affinity_eV": 1.87, "ionisation_energy_hse06_eV": 2.58, "electron_affinity_hse06_eV": 1.82, "gap_at_face_eV": 0.54, "tensile_surface_stress_averaged_over_directions_N_per_m": 1.2, "outer_atoms_move_out_from_slab_middle_A": {"Sr": 0.01}}, "ground_state": {"method": "r²SCAN", "program": "dft", "energy_above_hull_meV_per_atom": 6, "magnetic_order": "none"}, "notes_on_the_results": {"notes": ["The remaining notes are on the crystal's structure and ground state.", "The crystal lies 6 meV per atom above another structure of this formula, a measured one (COD 1520913) in space group Pnma.", "At its size, the gap in r²SCAN is typically 20 to 40% too narrow, by our tests, and can be under half the real one."]}, "run_times": {"this_property": ["The learned potential PET-OMat, first guess at the structure, which DFT may not use (3 atoms): 6 s on 4 vCPUs (Intel Xeon).", "The learned potential PET-OMat, screening and relaxations of candidate slabs, 3 runs (at most 128 atoms): from 24 s (1 face) to 2.0 min (8 faces) on 16 vCPUs (AMD EPYC), summing to 3.0 min.", "r²SCAN relaxation in a fixed cell (12 atoms, 25 k-points, cell with vacuum, 4 steps): 13 s on 4 vCPUs (Intel Xeon).", "r²SCAN relaxation in a fixed cell, 7 runs (cell with vacuum): from 9 s (18 atoms, 25 k-points, 2 steps) to 26 s (36 atoms, 10 k-points, 5 steps) on 16 vCPUs (AMD EPYC), summing to 2.0 min.", "r²SCAN single point, 10 runs: from 7 s (12 atoms, 9 k-points, cell with vacuum) to 45 s (18 atoms, 24 k-points, cell with vacuum) on 4 vCPUs (Intel Xeon), summing to 3.4 min.", "r²SCAN single point, 6 runs (cell with vacuum): from 10 s (24 atoms, 24 k-points) to 30 s (36 atoms, 18 k-points) on 16 vCPUs, summing to 1.8 min.", "r²SCAN single point with band energies, 4 runs (cell with vacuum): from 9 s (18 atoms, 36 k-points, bands at 12 k-points) to 52 s (48 atoms, 12 k-points, bands at 18 k-points) on 16 vCPUs (AMD EPYC), summing to 2.2 min.", "r²SCAN single point with band energies, 2 runs (3 atoms, bands at 1 k-point): 4 s (5×5×5 k-mesh) and 4 s (6×6×6 k-mesh) on 4 vCPUs (Intel Xeon).", "HSE06 single point with band energies (3 atoms, 5×5×5 k-mesh, bands at 1 k-point): 9 s on 16 vCPUs (Intel Xeon).", "HSE06 single point, 4 runs (cell with vacuum): from 13 s (12 atoms, 9 k-points) to 68 s (36 atoms, 6 k-points) on 16 vCPUs, summing to 2.6 min.", "Together these used 3.3 vCPU-hours.", "These runs were for 4 cuts of its faces together."]}}